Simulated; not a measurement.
{"formula": "LaAuOS", "space_group": "Cmme", "property": "refractive index and optical absorption", "method": {"name": "r²SCAN by independent particles, moved to HSE06's gap, without excitons, local fields, phonons or spin–orbit coupling", "program": "dft", "known_error": "In our tests on 54 crystals with direct gaps over 1.2 eV, it missed the refractive index measured below the gap by 3% on average, while Abbe numbers were about a quarter too high, and absorption near the edge was often only half the measured."}, "notes": ["If p, d or f levels of Au form a band edge, spin–orbit coupling mixes them, which can shrink the spread between polarisations. r²SCAN misplaces the f levels of La, so the transitions from or to them are unreliable.", "The onsets share the error of HSE06's gap. In our tests on 150 semiconductors to which it gave 1 to 4 eV, HSE06 missed the measured gap by 0.3 eV on average, and was up to about 1 eV too narrow in ionic ones.", "Coordinates of k are in the reciprocal axes of the conventional cell.", "The remaining notes are on the crystal's structure and ground state.", "In our tests on compounds of Rh, Ir, Pd, Pt or Au with oxygen or a halogen, the gap in r²SCAN was typically 30 to 50% narrower than HSE06's, which may itself be too wide.", "With spin–orbit coupling a gap in r²SCAN is usually too narrow, so it needn't be nearer the real one than the gap without."], "caution": "Some of these results are doubtful; see the notes after them.", "structure": {"cell": {"a": 5.86, "b": 5.868, "c": 9.093}, "sites": [["La", "4g", 0, 0.25, 0.3678], ["Au", "4e", 0.25, 0.25, 0], ["O", "4b", 0.25, 0, 0.5], ["S", "4g", 0, 0.25, 0.7951]], "relaxed_in": "r²SCAN", "starting_structure": "a calculated one from the Open Quantum Materials Database"}, "values": {"refractive_index_at_long_wavelengths": 2.72, "electronic_permittivity": 7.41, "refractive_index_at_589_nm": 2.97, "refractive_index_at_589_nm_by_polarisation": {"along a": 3.16, "along b": 2.97, "along c": 2.79}, "birefringence_at_long_wavelengths": 0.274, "birefringence_at_589_nm": 0.374, "abbe_number": null, "onset_of_direct_absorption_at_1_per_μm_eV": 1.73, "onset_above_band_gap_eV": 0.13, "onset_of_direct_absorption_at_10_per_μm_eV": 2.82, "direct_absorption_at_589_nm_per_μm": 3.6, "efficiency_of_an_ideal_solar_cell_0.5_μm_thick_by_direct_absorption_percent": 25.1}, "ground_state": {"method": "r²SCAN", "program": "dft", "energy_above_hull_meV_per_atom": 0, "magnetic_order": "none"}, "notes_on_the_results": {"notes": ["Every transition is moved up by 0.35 eV, which makes the least direct gap 1.73 eV, as in HSE06. The band gap in HSE06 is 1.60 eV, and without phonons nothing is absorbed between the two.", "The transition across r²SCAN's least direct gap, at a point near k = (0, 0, 0.22), is allowed: its Kane energy 2|p|²/m is 1.79 eV, as a mean over polarisations (5.4 along a, 0.00 along b and 0.00 along c).", "Some polarisation reaches 1 per μm at 1.73 eV, and at 2.53 eV all of them do, a spread of 0.80 eV. By axis, it is first reached at 1.73 eV along a, 2.53 eV along b and 1.96 eV along c.", "Up to 9 eV, the mean ε₂, smoothed, has peaks of 7.2 at 3.1 eV, 11 at 4.6 eV, 7.6 at 5.6 eV and 7.1 at 7.5 eV.", "Light of 589 nm lies above the direct gap, so the index there is the real part of a complex one, which we haven't tested and which can change fast with the wavelength. The mean index rises by 0.2313 from 656 to 486 nm, for an Abbe number of 8.5, which doesn't count, since the crystal absorbs at or near those wavelengths.", "Sunlight (AM1.5G) offers 25.5 mA/cm² above the band gap of 1.60 eV, of which a film 500 nm thick on a mirror, with no reflection at its front, absorbs 21.0 by direct transitions. With only the radiative loss of a perfect absorber with that gap, a film's efficiency would be 25.1%.", "Spin–orbit coupling, which is left out, narrows the least direct gap by 0.14 eV, and may move the onsets by as much."]}, "run_times": {"this_property": ["HSE06 single point with band energies (8 atoms, 147 k-points, bands at 5 k-points): 27 s on 16 vCPUs (AMD EPYC).", "r²SCAN single point with independent-particle optics, 2 runs (8 atoms, 100 k-points): 13 s (1 k-point for the optics, 36 empty bands) and 3.8 min (55 empty bands) on 4 vCPUs (AMD EPYC).", "Together these used 23 vCPU-minutes."]}}